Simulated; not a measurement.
{"formula": "Hf6Rh5Zn", "space_group": "Immm", "property": "relaxed structure and formation energy", "method": {"name": "r²SCAN", "program": "dft", "known_error": "On alloys and other crystals with few anions or none in our tests, it missed measured formation enthalpies by 0.05 eV per atom and volumes by 1.5% on average. Its competing phases and elements may have used any of our builds. Put on one zero, their energies agreed within 0.13 meV per atom in nine of ten, but about one magnetic run in fifty ended in another state."}, "notes": ["A learned potential took the relaxation's first steps, and DFT finished it. No distortion of lower symmetry was looked for, except any that an order of spins or orbitals brings, so the crystal may be unstable against one.", "The values with spin–orbit coupling rest on a further run, with no atom moved. All the others leave it out.", "The hull is built from a list of measured and predicted phases of these elements, in the same method. Most of those were relaxed by a learned potential and then loosely by DFT, which in a few left the potential's cell as it was.", "In our tests the cohesive energies of 22 transition metals missed by 0.4 eV per atom on average, and a compound carries its elements' errors in proportion.", "The states at the Fermi level are averaged over about 0.1 eV.", "A label such as Hf1 counts that element's sites, in the structure's order.", "The formation energy is relative to hcp Hf, fcc Rh and hcp Zn.", "Our list of phases has no other structure of this formula, so none was compared."], "values": {"formation_energy_eV_per_atom": -0.755, "energy_above_hull_meV_per_atom": 75, "cohesive_energy_eV_per_atom": 6.33, "band_gap_eV": 0.0, "states_at_fermi_level_per_eV_per_atom": 0.74, "unenhanced_sommerfeld_coefficient_mJ_per_K2_per_mol_of_atoms": 1.75, "density_g_per_cm3": 13.13, "volume_Å3_per_atom": 17.39, "magnetic_order": "none", "formation_energy_with_spin_orbit_eV_per_atom": -0.762, "band_gap_with_spin_orbit_eV": 0.0, "states_at_fermi_level_with_spin_orbit_per_eV_per_atom": 0.76, "dimensions_of_bonding": 3, "is_polar": false, "nearest_neighbours_Å": {"Hf–Rh": 2.74, "Hf–Zn": 2.84}, "neighbours": {"Hf1": "6 Rh (2 at 2.74, 2 at 2.80 and 2 at 2.92 Å), 2 Zn at 2.84 Å and 6 Hf (1 at 3.19, 4 at 3.28 and 1 at 3.33 Å)", "Hf2": "7 Rh at 2.74 to 2.95 Å, 1 Zn at 2.86 Å and 6 Hf at 3.22 to 3.29 Å", "Rh1": "8 Hf (4 at 2.80 and 4 at 2.84 Å) and 2 Zn at 3.26 Å", "Rh2": "8 Hf (2 at 2.74, 4 at 2.81 and 2 at 2.92 Å) and 6 Rh (2 at 3.27, 2 at 3.29 and 2 at 3.35 Å)", "Rh3": "8 Hf (2 at 2.74, 4 at 2.83 and 2 at 2.95 Å), 2 Zn at 3.16 Å and 4 Rh (2 at 3.27 and 2 at 3.29 Å)", "Zn": "8 Hf (4 at 2.84 and 4 at 2.86 Å) and 6 Rh (4 at 3.16 and 2 at 3.26 Å)"}, "lowest_mixture_of_other_formulas": [{"formula": "HfRh", "space_group": "Cmcm", "share_of_atoms": 0.833, "formation_energy_eV_per_atom": -0.946, "structure_is_by_analogy": true}, {"formula": "Hf6Zn7", "space_group": "R-3m", "share_of_atoms": 0.135, "formation_energy_eV_per_atom": -0.256, "structure_is_from": "OQMD"}, {"formula": "Hf2Zn", "space_group": "I4/mmm", "share_of_atoms": 0.031, "formation_energy_eV_per_atom": -0.202, "structure_is_from": "the Materials Project"}], "energy_above_that_mixture_meV_per_atom": 75}, "structure": {"cell": {"a": 4.596, "b": 6.516, "c": 13.94}, "sites": [["Hf", "4g", 0, 0.2444, 0], ["Hf", "8l", 0, 0.2526, 0.3326], ["Rh", "2b", 0, 0.5, 0.5], ["Rh", "4i", 0, 0, 0.1752], ["Rh", "4j", 0.5, 0, 0.3443], ["Zn", "2c", 0.5, 0.5, 0]], "relaxed_in": "r²SCAN", "before_relaxation": {"source": "a calculated one from the Alexandria database", "space_group": "Immm", "cell": {"a": 4.626, "b": 6.567, "c": 13.915}, "sites": [["Hf", "4g", 0, 0.2448, 0], ["Hf", "8l", 0, 0.253, 0.3326], ["Rh", "2b", 0, 0.5, 0.5], ["Rh", "4i", 0, 0, 0.1731], ["Rh", "4j", 0.5, 0, 0.3402], ["Zn", "2c", 0.5, 0.5, 0]]}}, "notes_on_the_results": {"notes": ["No lower state came from starting with parallel or opposed spins."]}, "run_times": {"relaxation_and_ground_state": ["The learned potential PET-MAD, first guess at the structure, which DFT may not use (12 atoms): 10 s on 4 vCPUs (AMD EPYC).", "r²SCAN single point, 10 runs (12 atoms): from 31 s (48 k-points, spin-polarised) to 2.3 min (160 k-points, spin-polarised, light settings) on 4 vCPUs (Intel Xeon), summing to 11 min.", "r²SCAN single point (12 atoms, 480 k-points): 19 s on 16 vCPUs (Intel Xeon).", "r²SCAN relaxation (12 atoms, 192 k-points, 7 steps): 22 s on 16 vCPUs (Intel Xeon).", "r²SCAN single point with band energies (12 atoms, 240 k-points, bands at 175 k-points): 34 s on 16 vCPUs (Intel Xeon).", "r²SCAN single point with density of states (12 atoms, 135 k-points, 1,080-point k-mesh for the density of states): 29 s on 16 vCPUs (Intel Xeon).", "r²SCAN+SOC single point with density of states (12 atoms, 135 k-points, 1,080-point k-mesh for the density of states): 99 s on 16 vCPUs (Intel Xeon).", "Together these used 98 vCPU-minutes."]}}